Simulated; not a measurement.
{"formula": "MgMo4Rh5", "space_group": "P4/mmm", "property": "electric field gradients and quadrupole couplings", "method": {"name": "r²SCAN", "program": "dft", "known_error": "In our tests on 74 crystals, 83 quadrupole couplings of various elements lay typically 10% from the measured ones, and within 25% four times in five, though small ones can be far off."}, "notes": ["The gradients are for atoms at rest. Vzz is the tensor's principal value of largest size. A coupling is the size of eQVzz/h, for the isotope's tabulated quadrupole moment Q (Stone, IAEA, INDC(NDS)-0833, 2021). A site's number counts its element's sites in the structure's order."], "caution": "Some of these results are doubtful; see the notes after them.", "values": {"sites": {"Mg": {"Vzz_1e21_V_per_m2": 0.04}, "Mo1": {"Vzz_1e21_V_per_m2": 0.88, "asymmetry": 0.0, "isotope": "95Mo", "quadrupole_coupling_size_MHz": 0.469, "highest_NQR_line_MHz": 0.141}, "Mo2": {"Vzz_1e21_V_per_m2": 2.1, "asymmetry": 0.0, "isotope": "95Mo", "quadrupole_coupling_size_MHz": 1.12, "highest_NQR_line_MHz": 0.336}, "Rh1": {"Vzz_1e21_V_per_m2": -0.53, "asymmetry": 0.0}, "Rh2": {"Vzz_1e21_V_per_m2": 6.61, "asymmetry": 0.0}, "Rh3": {"Vzz_1e21_V_per_m2": null}}}, "structure": {"cell": {"a": 2.768, "c": 18.99}, "sites": [["Mg", "1a", 0, 0, 0], ["Mo", "2g", 0, 0, 0.1956], ["Mo", "2g", 0, 0, 0.3986], ["Rh", "1d", 0.5, 0.5, 0.5], ["Rh", "2h", 0.5, 0.5, 0.1008], ["Rh", "2h", 0.5, 0.5, 0.2982]], "relaxed_in": "r²SCAN", "starting_structure": "a calculated one from the Alexandria database"}, "ground_state": {"method": "r²SCAN", "program": "dft", "energy_above_hull_meV_per_atom": 31, "magnetic_order": "none"}, "notes_on_the_results": {"notes": ["In 10²¹ V/m², Vzz comes out as +0.01 (asymmetry 0.00) at Rh3. That isn't given as a value, since it changes much with the k-points.", "At Mg, a coarser mesh of k-points changes the gradient by 24%.", "At Mo1, Mo2, Rh1 and Rh2, a coarser mesh of k-points may change the gradient by up to a quarter, or by 0.04 × 10²¹ V/m² where it is small.", "At Mg the asymmetry comes out as 0.00, with Vzz along c, and 25Mg's coupling and highest NQR line as 0.175 and 0.052 MHz. Only Vzz is given as a value, and it shows only that the gradient is near zero, since in a metal so small a one may be mostly the k-mesh's noise."]}, "run_times": {"this_property": ["r²SCAN single point with electric field gradients (10 atoms, 2,646 k-points): 22 s on 16 vCPUs (AMD EPYC).", "r²SCAN single point with electric field gradients (10 atoms, 1,296 k-points): 48 s on 4 vCPUs (AMD EPYC).", "Together these used 9.1 vCPU-minutes."]}}